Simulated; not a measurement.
{"formula": "C10H18Cl4CuN4", "space_group": "P-1", "property": "orbital make-up of the electronic states", "method": {"name": "r²SCAN+rVV10, with Löwdin's projections of the states", "program": "our DFT code", "known_error": "In our tests on 61 crystals, our DFT code and VASP agreed within 0.05 eV on a centre and 1 point on a share nine times in ten, but another choice of orbitals often changes a share by 10 to 60% of itself, and typically moves a centre by 0.1 eV, or by 0.3 for an early metal's d and 0.7 for a metal's p."}, "notes": ["Our DFT code projects the states on free atoms' orbitals, made orthogonal by Löwdin's method, and our own script averages over energy, so counts and shares are approximate.", "A shell's centre is the mean energy of the middle 80% of its filled states, over all its element's atoms, and its marks are the means around their 10% and 90% points. Its count includes its share of the bonds, so a formally empty shell has one too.", "Energies are from the valence-band top, and states are counted down to −12 eV. A shell may have gaps between its marks, so its centre is a mean and needn't be a level. Weight in a distant band can pull a mark far out, and the centre too.", "The shares of the highest filled and the lowest empty state are means over any states that are degenerate with them. Those within 0.3 eV can differ, since a flatter band nearby can outweigh that state.", "The rest of the states lies in shells that aren't named, such as most elements' outer s, or in no orbital, as between the atoms. Most metals' empty p shells aren't projected on, so their neighbours' counts and shares take in part of that weight.", "The remaining notes are on the crystal's structure and ground state.", "r²SCAN binds monovalent Cu in halides too weakly against divalent Cu and the metal, by 0.3 to 0.5 eV for each Cu atom in our tests against measurement. So it makes the real CuCl, CuBr and CuI unstable, and halides with less Cu too stable.", "Without a U, the gap in r²SCAN+rVV10 of a compound with moments on an open d shell can be several times too narrow.", "r²SCAN+rVV10 can choose the wrong magnetic order, or give one to a crystal that really has none."], "caution": "Some of these results are doubtful; see the notes after them.", "values": {"filled_shells": {"N 2p": {"electrons_per_atom": 3.6, "centre_eV": -6.56, "lower_mark_eV": -11.2, "upper_mark_eV": -2.5}, "H 1s": {"electrons_per_atom": 0.7, "centre_eV": -5.96, "lower_mark_eV": -11.0, "upper_mark_eV": -3.1}, "Cu 3d": {"electrons_per_atom": 9.3, "centre_eV": -1.77, "lower_mark_eV": -3.4, "upper_mark_eV": -0.2}, "C 2p": {"electrons_per_atom": 2.9, "centre_eV": -4.96, "lower_mark_eV": -9.3, "upper_mark_eV": -1.3}, "Cl 3p": {"electrons_per_atom": 5.6, "centre_eV": -1.58, "lower_mark_eV": -3.3, "upper_mark_eV": -0.3}}, "shares_within_0.3_eV_of_the_valence_band_top_percent": {"Cl 3p": 46, "Cu 3d": 33, "C 2p": 18, "N 2p": 2, "H 1s": 1, "the rest": 1}, "shares_within_0.3_eV_of_the_conduction_band_bottom_percent": {"Cu 3d": 53, "Cl 3p": 43, "the rest": 3}, "shares_of_the_highest_filled_state_percent": {"Cl 3p": 48, "Cu 3d": 46, "C 2p": 3, "the rest": 1}, "shares_of_the_lowest_empty_state_percent": {"Cu 3d": 53, "Cl 3p": 42, "C 2p": 1, "the rest": 3}, "other_spins_edge_below_the_valence_band_top_eV": 0.04, "other_spins_edge_above_the_conduction_band_bottom_eV": 3.38, "top_and_bottom_have_opposite_spins": false}, "structure": {"cell": {"a": 7.776, "b": 8.969, "c": 11.922, "alpha": 81.18, "beta": 85.05, "gamma": 72.75}, "sites": [["N", "2i", 0.0408, 0.3737, 0.4014], ["N", "2i", 0.1316, 0.7001, 0.4656], ["N", "2i", 0.2237, 0.9353, 0.0347], ["N", "2i", 0.2972, 0.1241, 0.9286], ["H", "2i", -0.0214, 0.2818, 0.051], ["H", "2i", 0.0404, 0.9632, 0.8075], ["H", "2i", 0.0713, 0.7909, 0.747], ["H", "2i", 0.1568, 0.3775, 0.3538], ["H", "2i", 0.1393, 0.0599, 0.2633], ["H", "2i", 0.1368, 0.9655, 0.5675], ["H", "2i", 0.1632, 0.4849, 0.7129], ["H", "2i", 0.1725, 0.1938, 0.6554], ["H", "2i", 0.1793, 0.7467, 0.3899], ["H", "2i", 0.1728, 0.2784, 0.1161], ["H", "2i", 0.1715, 0.8712, 0.0999], ["H", "2i", 0.2842, 0.005, 0.4524], ["H", "2i", 0.3136, 0.2347, 0.5389], ["H", "2i", 0.3105, 0.2344, 0.9011], ["H", "2i", 0.3641, 0.9427, 0.5915], ["H", "2i", 0.386, 0.5822, 0.541], ["H", "2i", 0.3656, 0.7457, 0.94], ["H", "2i", 0.4617, 0.991, 0.803], ["Cu", "2i", 0.411, 0.5613, 0.2064], ["C", "2i", 0.0409, 0.2863, 0.5029], ["C", "2i", 0.0274, 0.1218, 0.2084], ["C", "2i", 0.093, 0.203, 0.0984], ["C", "2i", 0.133, 0.5573, 0.6323], ["C", "2i", 0.2009, 0.1863, 0.5647], ["C", "2i", 0.2029, 0.0903, 0.0232], ["C", "2i", 0.2422, 0.6043, 0.548], ["C", "2i", 0.2492, 0.0146, 0.5423], ["C", "2i", 0.3322, 0.8696, 0.9469], ["C", "2i", 0.3786, 0.9895, 0.8797], ["Cl", "2i", 0.1102, 0.6566, 0.1899], ["Cl", "2i", 0.3333, 0.4756, 0.8991], ["Cl", "2i", 0.4223, 0.3111, 0.277], ["Cl", "2i", 0.4412, 0.7591, 0.2932]], "relaxed_in": "r²SCAN+rVV10", "starting_structure": "a measured one from the Crystallography Open Database"}, "ground_state": {"method": "r²SCAN+rVV10", "program": "our DFT code", "energy_above_hull_meV_per_atom": 182, "magnetic_order": "ferromagnetic", "kind_of_order_is_decided_in_this_method": false}, "notes_on_the_results": {"notes": ["What a shell has below the lowest energy that is counted, as in the 2s bands of N, O and F, is left out, so its count can be short. That limit may run through a band here, so the marks and centres of N 2p and H 1s may depend on it.", "The remaining notes are on the crystal's structure and ground state.", "The magnetic order is undecided, since the lowest states are too close to rank with confidence."]}, "run_times": {"this_property": ["Our DFT code, r²SCAN+rVV10 single point with density of states (74 atoms, 36 k-points, 280-point k-mesh for the density of states, spin-polarised): 11 min on 16 vCPUs (Intel Xeon)."]}}